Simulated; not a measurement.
{"formula": "Ca3Pt6SiB2", "space_group": "R-3m", "property": "orbital make-up of the electronic states", "method": {"name": "r²SCAN, with Löwdin's projections of the states", "program": "our DFT code", "known_error": "In our tests on 61 crystals, our DFT code and VASP agreed within 0.05 eV on a centre and 1 point on a share nine times in ten, but another choice of orbitals often changes a share by 10 to 60% of itself, and typically moves a centre by 0.1 eV, or by 0.3 for an early metal's d and 0.7 for a metal's p."}, "notes": ["Our DFT code projects the states on free atoms' orbitals, made orthogonal by Löwdin's method, and our own script averages over energy, so counts and shares are approximate.", "A shell's centre is the mean energy of the middle 80% of its filled states, over all its element's atoms, and its marks are the means around their 10% and 90% points. Its count includes its share of the bonds, so a formally empty shell has one too.", "Energies are from the Fermi level, and states are counted down to −12 eV, or −17 for Si 3p and B 2p. A shell may have gaps between its marks, so its centre is a mean and needn't be a level. Weight in a distant band can pull a mark far out, and the centre too.", "Densities of states are of both spins, and are converged to about 5%, except beside narrow peaks and in dips. Those at the Fermi level are averaged over about 0.1 eV, so beside a steep edge they take in its tail.", "The rest of the states lies in shells that aren't named, such as most elements' outer s, or in no orbital, as between the atoms. Most metals' empty p shells aren't projected on, so their neighbours' counts and shares take in part of that weight.", "The empty d shell of Ca is projected on for the shares, and not for the counts.", "The d shell of Ca is wide enough to take in part of the neighbours' states, so its weight at the Fermi level can be too high.", "These states are calculated without spin–orbit coupling, which would split Pt 5d."], "values": {"filled_shells": {"Pt 5d": {"electrons_per_atom": 9.0, "centre_eV": -4.19, "lower_mark_eV": -6.7, "upper_mark_eV": -2.2}, "Si 3p": {"electrons_per_atom": 3.3, "centre_eV": -3.69, "lower_mark_eV": -6.7, "upper_mark_eV": -0.6}, "B 2p": {"electrons_per_atom": 2.6, "centre_eV": -5.37, "lower_mark_eV": -7.9, "upper_mark_eV": -1.1}}, "states_at_the_fermi_level_per_eV_per_atom": 0.31, "mean_states_per_eV_per_atom_in_ranges_from_the_fermi_level": {"−1.5 to 0 eV": 0.28, "−0.3 to 0 eV": 0.3, "0 to 0.3 eV": 0.34, "0 to 1.5 eV": 0.34}, "shares_at_the_fermi_level_percent": {"Pt 5d": 34, "Ca 3d": 20, "B 2p": 14, "Si 3p": 10, "the rest": 22}, "states_at_the_fermi_level_per_eV_per_atom_of_its_element": {"Ca 3d": 0.25, "Pt 5d": 0.2, "Si 3p": 0.37, "B 2p": 0.26}}, "structure": {"cell": {"a": 5.539, "c": 21.751}, "sites": [["Ca", "3a", 0, 0, 0], ["Ca", "6c", 0, 0, 0.1433], ["Pt", "18h", 0.1654, 0.8346, 0.4028], ["Si", "3b", 0, 0, 0.5], ["B", "6c", 0, 0, 0.3303]], "relaxed_in": "r²SCAN", "starting_structure": "a calculated one, made by putting other elements into a structure from the Materials Project or the Crystallography Open Database and relaxing it with the learned potential PET-OMat"}, "ground_state": {"method": "r²SCAN", "program": "our DFT code", "energy_above_hull_meV_per_atom": 47, "magnetic_order": "none"}, "notes_on_the_results": {"notes": ["Within 1.5 eV of the Fermi level the density of states, per eV and atom and averaged over about 0.1 eV, is highest (0.43) at the upper end of that range. Within 1.5 eV of the Fermi level it is lowest (0.23) at −0.80 eV."]}, "run_times": {"this_property": ["Our DFT code, r²SCAN single point with density of states, 2 runs (12 atoms, 8×8×8 k-mesh, 14×14×14 k-mesh for the density of states): 28 to 31 s each on 16 vCPUs (AMD EPYC).", "Of these, the runs added for the analysis of the shells (methods run: r²SCAN) used 8.3 vCPU-minutes.", "Of these, the runs added for the analysis of the Fermi level (methods run: r²SCAN) used 7.5 vCPU-minutes.", "A calculation may also rest on runs that weren't added for it."]}}